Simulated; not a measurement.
{"material": "amorphous SiO₂/largely crystalline HfO₂ with an oxide layer of 50% Lu and 50% Pm", "family": "dipole layers between amorphous silica and largely crystalline hafnia", "design": {"dopant": "Lu", "codopant": "Pm", "share": 50}, "added_cations_1e14_per_cm2": {"Lu": 3.63, "Pm": 3.63}, "method": "Learned potentials made this structure. NEP89 quenched the two films, and PET-MAD relaxed them, and then, with every mass set to 25 u, melted the middle of the stack at 5000 K, held it at 3200 K for 4.5 ps, cooled it to 1400 K in 9 ps and then to 100 K, and relaxed it. r²SCAN in our DFT code at 500 eV (PAW, Γ point, dipole correction) then relaxed it for up to 12 steps, towards 0.12 eV/Å. Atoms tagged 0 stayed where the potentials put them, and those tagged 2 moved as one body. The undoped stacks' and crystalline oxides' values were calculated beforehand in our DFT code, with the same PAW files. A threshold shift is the vacuum step of a blank, which is the same stack with a layer of HfO₂, less this stack's. The learned potential is poor for open 4f shells, so it melted La in place of Pm, and only the DFT relaxation tells the two apart. There Pm is trivalent, with its 4f electrons held in the core, so their levels are left out of the gap.", "check_against_measurements": "This method missed its check: for six elements, differences between mean shifts were 0.32 V off, where 0.25 was allowed and predicting no change gives 0.44. That supports a large change's direction, and not its size. The other quantities are unchecked. No measured shift was compared for Lu. No measured shift was compared for Pm.", "limits": "There is no silicon channel, gate metal or fixed charge, and the layer was put at the interface by hand. The potentials have no explicit long-range electrostatics. PET-MAD's energies favour large dipoles more than r²SCAN's do, so it probably exaggerates differences between layers. The slab's free faces can set its gap. The melt's height is fixed by an assumed volume for each oxide, which the added thickness mostly repeats.", "note": "This is one small glass. Its step scatters from glass to glass by 0.6 to 1.2 V, depending on the layer, so only the mean of many is a prediction. A state's shares are as our DFT code divides it among the atoms, and another division would give other shares.", "caution": "Some of these results are doubtful; see the notes after them.", "zero_of_the_shifts": "The blank only adds HfO₂ to HfO₂, which should shift nothing, yet its vacuum step lies 0.26 ± 0.05 V from that of the stack with no layer, for an unknown cause. So the zero of these shifts is unsure by about that much, and those from the blank were mostly more negative than the measured ones.", "threshold_shift_of_all_cells_V": {"mean": -0.48, "standard_error": 0.073, "cells": 127, "mean_from_the_stack_with_no_layer": -0.215}, "r2SCAN": {"vacuum_step_hafnia_less_silica_eV": -0.709, "slab_gap_eV": 4.23, "highest_filled_state_shares": {"O": 0.95, "Si": 0.0, "Hf": 0.04, "Lu": 0.0, "Pm": 0.0}, "lowest_empty_state_shares": {"O": 0.55, "Si": 0.03, "Hf": 0.29, "Lu": 0.08, "Pm": 0.04}, "threshold_shift_V": -0.259, "largest_force_left_eV_per_angstrom": 0.09, "dopants": {"Lu": {"effective_coordination_number": 5.41, "oxygen_bond_angstrom": 2.229, "share_of_its_oxygens_on_Si": 0.41, "share_of_its_oxygens_on_Hf": 0.65}, "Pm": {"effective_coordination_number": 4.74, "oxygen_bond_angstrom": 2.34, "share_of_its_oxygens_on_Si": 0.5, "share_of_its_oxygens_on_Hf": 0.5}}, "Si_O_Si_bridges": 39, "oxygens_on_one_Si": 18, "O_O_bonds": 0}, "structure_from_the_learned_potentials": {"cell_angstrom": [10.5, 10.5, 30.0], "elements": "O O O Si O O Si O O Si Si Si O O Si Si O Si O Si O Si Si Si O O Si O Si O O O Si Si O O Si O O Si O O Si O O O O O O O O O O Si O Si Si O O Si O O O O O O O O Si O O O O Hf Hf O O O O O O O O Hf Hf O O Hf O O O Hf O O O O Hf Hf O O O O Hf O Hf O O O Hf O Hf Hf O O O O O Hf Hf Hf O O O Hf Hf O O Hf O Hf O O O Hf O Hf O O O O Hf O Hf O O Lu O O O O Lu O O Lu Pm O O O Lu Pm Pm O O Pm", "tags": "01101111001111000100001000001101110101111011110100001100111001111000101021211221222121121211111111222211122221221211122112212211122222112112221111111111111111111111", "positions_angstrom": [[9.99, 1.163, 5.663], [7.082, 1.049, 11.094], [7.642, 0.146, 18.588], [6.334, 0.602, 7.453], [10.367, 8.44, 9.644], [5.978, 9.862, 16.583], [1.474, 9.64, 15.808], [2.248, 9.655, 10.318], [8.33, 4.993, 8.155], [7.31, 4.896, 9.419], [0.687, 1.866, 9.42], [5.748, 7.622, 10.093], [6.884, 6.418, 9.943], [0.132, 2.987, 10.455], [10.016, 8.405, 8.043], [2.273, 7.023, 7.273], [2.165, 5.665, 6.375], [8.929, 3.895, 13.353], [5.89, 4.426, 8.739], [10.462, 2.546, 6.452], [2.137, 4.033, 8.444], [7.879, 7.685, 6.229], [6.358, 5.254, 14.604], [8.198, 4.75, 6.538], [9.816, 9.944, 7.543], [5.176, 10.099, 6.901], [4.969, 8.501, 7.123], [7.59, 0.715, 6.434], [7.148, 2.599, 11.547], [5.319, 5.685, 13.412], [8.616, 7.689, 7.667], [5.786, 3.01, 12.212], [0.504, 4.206, 11.427], [0.624, 9.594, 10.519], [2.608, 6.528, 8.798], [7.685, 3.75, 10.48], [9.007, 10.452, 6.218], [4.252, 1.917, 16.778], [3.001, 6.722, 13.313], [6.231, 10.475, 10.256], [0.505, 9.299, 17.08], [3.49, 7.952, 6.678], [4.524, 7.089, 12.861], [0.305, 9.435, 12.087], [0.012, 0.55, 10.119], [6.457, 8.949, 10.754], [8.546, 9.016, 5.466], [1.178, 0.45, 14.953], [6.987, 0.029, 8.818], [0.841, 7.789, 7.322], [8.214, 6.169, 5.696], [1.482, 3.083, 6.091], [4.677, 7.148, 11.227], [7.497, 10.457, 17.012], [6.249, 7.796, 6.385], [5.566, 3.624, 7.34], [2.436, 5.15, 9.63], [8.801, 7.785, 14.209], [2.291, 1.567, 9.432], [2.477, 4.132, 6.859], [10.492, 2.224, 8.035], [8.414, 2.552, 12.592], [2.788, 1.224, 11.991], [4.646, 0.38, 10.204], [3.497, 4.585, 10.66], [5.664, 2.043, 7.653], [4.088, 3.887, 6.712], [4.992, 8.235, 8.712], [3.062, 0.587, 10.532], [6.736, 4.058, 6.292], [1.064, 5.449, 10.554], [9.41, 3.754, 6.108], [3.606, 0.4, 22.52], [8.331, 7.42, 20.206], [2.194, 5.656, 23.005], [6.584, 6.502, 15.665], [7.419, 9.149, 20.942], [8.814, 2.158, 24.485], [8.816, 9.154, 24.486], [7.742, 4.838, 13.865], [1.079, 0.407, 22.72], [6.33, 3.908, 22.72], [0.757, 9.158, 24.532], [5.787, 6.309, 17.804], [10.11, 0.406, 24.112], [8.755, 4.486, 16.362], [2.016, 7.473, 18.989], [2.195, 9.156, 23.006], [9.673, 8.902, 19.914], [8.815, 5.658, 24.487], [0.322, 5.91, 14.731], [8.847, 4.025, 20.393], [7.54, 5.548, 20.891], [2.494, 2.116, 20.829], [4.928, 6.415, 19.574], [2.524, 0.58, 18.678], [3.483, 7.579, 20.318], [4.24, 0.049, 17.449], [8.858, 7.401, 22.528], [3.565, 9.154, 24.478], [8.858, 0.402, 22.529], [0.756, 2.157, 24.533], [3.87, 3.869, 16.781], [4.377, 9.347, 19.237], [1.284, 2.248, 19.017], [6.331, 0.409, 22.72], [3.605, 3.904, 22.522], [1.077, 3.906, 22.717], [4.858, 7.406, 24.107], [0.323, 3.774, 19.911], [7.446, 9.158, 23.013], [2.193, 2.158, 23.005], [10.426, 0.896, 19.6], [6.004, 2.157, 24.533], [4.996, 1.72, 19.719], [8.109, 3.406, 18.724], [0.728, 2.743, 17.198], [4.858, 0.406, 24.106], [10.11, 3.906, 24.111], [7.349, 3.293, 16.975], [2.795, 3.981, 18.542], [1.08, 7.406, 22.719], [6.331, 7.408, 22.722], [1.184, 5.583, 19.198], [4.858, 3.906, 24.106], [6.005, 5.656, 24.534], [9.874, 6.071, 19.862], [3.712, 0.479, 20.441], [4.055, 6.064, 16.724], [7.445, 2.158, 23.012], [3.563, 2.155, 24.476], [3.565, 5.658, 24.477], [0.758, 5.655, 24.532], [10.11, 7.406, 24.111], [1.121, 8.277, 14.948], [0.214, 4.205, 15.986], [3.607, 7.402, 22.521], [2.519, 5.735, 20.815], [5.768, 3.986, 15.432], [8.855, 3.905, 22.529], [7.445, 5.657, 23.014], [6.004, 9.159, 24.533], [8.591, 0.268, 20.305], [1.428, 3.578, 12.561], [9.691, 4.836, 12.206], [0.993, 9.428, 19.143], [5.715, 4.325, 17.968], [3.034, 9.522, 16.295], [7.955, 2.159, 20.944], [9.988, 3.202, 14.345], [2.395, 6.484, 15.391], [2.487, 4.263, 15.389], [0.766, 5.877, 17.197], [9.822, 7.595, 16.144], [0.592, 1.275, 13.024], [7.619, 1.439, 16.344], [8.38, 9.296, 16.302], [5.252, 8.302, 13.597], [6.899, 8.467, 14.874], [4.524, 3.897, 20.309], [3.752, 3.696, 12.713], [7.493, 7.172, 18.396], [2.385, 9.266, 20.922], [0.034, 7.226, 12.888]]}, "structure_after_r2SCAN": {"cell_angstrom": [10.5, 10.5, 30.0], "elements": "O O O Si O O Si O O Si Si Si O O Si Si O Si O Si O Si Si Si O O Si O Si O O O Si Si O O Si O O Si O O Si O O O O O O O O O O Si O Si Si O O Si O O O O O O O O Si O O O O Hf Hf O O O O O O O O Hf Hf O O Hf O O O Hf O O O O Hf Hf O O O O Hf O Hf O O O Hf O Hf Hf O O O O O Hf Hf Hf O O O Hf Hf O O Hf O Hf O O O Hf O Hf O O O O Hf O Hf O O Lu O O O O Lu O O Lu Pm O O O Lu Pm Pm O O Pm", "tags": "01101111001111000100001000001101110101111011110100001100111001111000101021211221222121121211111111222211122221221211122112212211122222112112221111111111111111111111", "positions_angstrom": [[9.99, 1.163, 5.663], [7.017, 1.094, 11.108], [7.955, 0.195, 18.452], [6.334, 0.602, 7.453], [10.338, 8.434, 9.646], [6.248, 9.916, 16.444], [1.648, 9.622, 15.688], [2.244, 9.601, 10.193], [8.33, 4.993, 8.155], [7.31, 4.896, 9.419], [0.703, 1.853, 9.416], [5.794, 7.644, 10.066], [6.918, 6.438, 9.911], [0.184, 2.992, 10.445], [10.016, 8.405, 8.043], [2.273, 7.023, 7.273], [2.165, 5.665, 6.375], [9.047, 3.857, 13.321], [5.89, 4.426, 8.739], [10.462, 2.546, 6.452], [2.137, 4.033, 8.444], [7.879, 7.685, 6.229], [6.551, 5.321, 14.56], [8.198, 4.75, 6.538], [9.816, 9.944, 7.543], [5.176, 10.099, 6.901], [4.969, 8.501, 7.123], [7.59, 0.715, 6.434], [7.108, 2.636, 11.602], [5.491, 5.736, 13.378], [8.616, 7.689, 7.667], [5.77, 3.039, 12.323], [0.622, 4.168, 11.44], [0.64, 9.57, 10.509], [2.608, 6.528, 8.798], [7.646, 3.779, 10.519], [9.007, 10.452, 6.218], [4.614, 1.964, 16.801], [3.16, 6.668, 13.271], [6.228, 10.492, 10.252], [0.732, 9.269, 17.0], [3.49, 7.952, 6.678], [4.663, 7.128, 12.839], [0.392, 9.399, 12.089], [0.039, 0.547, 10.154], [6.503, 8.966, 10.736], [8.546, 9.016, 5.466], [1.334, 0.453, 14.882], [6.987, 0.029, 8.818], [0.841, 7.789, 7.322], [8.214, 6.169, 5.696], [1.482, 3.083, 6.091], [4.742, 7.175, 11.211], [7.761, 10.532, 16.876], [6.249, 7.796, 6.385], [5.566, 3.624, 7.34], [2.491, 5.146, 9.623], [9.014, 7.722, 14.14], [2.302, 1.542, 9.383], [2.477, 4.132, 6.859], [10.492, 2.224, 8.035], [8.432, 2.552, 12.582], [2.748, 1.08, 11.943], [4.638, 0.34, 10.148], [3.593, 4.621, 10.624], [5.664, 2.043, 7.653], [4.088, 3.887, 6.712], [4.992, 8.235, 8.712], [3.054, 0.527, 10.467], [6.736, 4.058, 6.292], [1.158, 5.443, 10.6], [9.41, 3.754, 6.108], [3.963, 0.512, 22.407], [8.669, 7.523, 20.082], [2.55, 5.769, 22.892], [6.806, 6.592, 15.576], [7.748, 9.246, 20.82], [9.171, 2.27, 24.371], [9.173, 9.266, 24.372], [7.908, 4.858, 13.825], [1.435, 0.519, 22.606], [6.686, 4.02, 22.607], [1.113, 9.27, 24.418], [6.111, 6.378, 17.739], [10.467, 0.518, 23.998], [9.015, 4.582, 16.292], [2.358, 7.564, 18.871], [2.551, 9.269, 22.892], [10.018, 9.005, 19.844], [9.172, 5.77, 24.374], [0.62, 5.847, 14.628], [9.181, 4.122, 20.291], [7.892, 5.661, 20.77], [2.82, 2.236, 20.703], [5.29, 6.551, 19.514], [2.866, 0.696, 18.561], [3.805, 7.684, 20.218], [4.462, 0.038, 17.269], [9.214, 7.513, 22.414], [3.921, 9.267, 24.365], [9.215, 0.514, 22.415], [1.112, 2.27, 24.419], [4.192, 3.914, 16.706], [4.72, 9.505, 19.065], [1.6, 2.344, 18.915], [6.687, 0.521, 22.606], [3.962, 4.016, 22.408], [1.434, 4.019, 22.604], [5.214, 7.519, 23.993], [0.652, 3.88, 19.804], [7.803, 9.27, 22.899], [2.549, 2.27, 22.891], [10.748, 0.987, 19.458], [6.36, 2.269, 24.42], [5.404, 1.957, 19.914], [8.492, 3.447, 18.612], [1.113, 2.842, 17.073], [5.214, 0.518, 23.992], [10.467, 4.018, 23.998], [7.623, 3.357, 16.932], [3.119, 4.081, 18.478], [1.436, 7.518, 22.605], [6.688, 7.52, 22.608], [1.51, 5.678, 19.081], [5.214, 4.019, 23.992], [6.361, 5.768, 24.42], [10.223, 6.191, 19.737], [4.092, 0.645, 20.332], [4.348, 6.133, 16.714], [7.801, 2.27, 22.898], [3.92, 2.267, 24.362], [3.921, 5.77, 24.363], [1.114, 5.768, 24.418], [10.467, 7.518, 23.997], [1.284, 8.255, 14.842], [0.425, 4.226, 15.858], [3.964, 7.515, 22.407], [2.862, 5.843, 20.704], [6.007, 4.071, 15.431], [9.212, 4.017, 22.415], [7.802, 5.77, 22.9], [6.361, 9.271, 24.419], [8.911, 0.373, 20.176], [1.576, 3.495, 12.522], [9.835, 4.823, 12.221], [1.326, 9.531, 19.041], [6.033, 4.4, 17.958], [3.224, 9.502, 16.147], [8.34, 2.261, 20.835], [10.119, 3.139, 14.29], [2.641, 6.521, 15.414], [2.915, 4.315, 15.219], [1.062, 5.914, 17.084], [9.966, 7.592, 16.12], [0.736, 1.224, 12.968], [7.877, 1.524, 16.235], [8.638, 9.389, 16.125], [5.373, 8.35, 13.566], [7.134, 8.544, 14.721], [4.716, 4.058, 20.212], [3.814, 3.965, 12.723], [7.894, 7.229, 18.219], [2.755, 9.381, 20.8], [0.258, 7.196, 12.896]]}, "notes_on_the_results": {"known_limit": "Where our DFT code holds a lanthanide's 4f shell in the core, it uses pslibrary's PAW files with an added f projector. That projector was set by agreement with VASP, so a repeat in VASP isn't wholly independent. "}, "run_times": ["melt and quench of 2 cells with the learned potential PET-MAD, 64 runs (164 atoms): 2,799 to 5,466 s each on 4 vCPUs (AMD EPYC, Intel Xeon).", "r²SCAN relaxation in our DFT code, 128 runs (164 atoms): 192 to 1,588 s each on 16 vCPUs (AMD EPYC, Intel Xeon).", "HSE06 single point in our DFT code, 4 runs (164 atoms): 889 to 1,066 s each on 16 vCPUs (Intel Xeon)."]}